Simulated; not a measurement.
{"formula": "Ti3Pt3Zn2", "space_group": "Immm", "property": "Bader charges", "method": {"name": "r²SCAN, with Bader's analysis of the density", "program": "our DFT code", "known_error": "In our tests on over 100 crystals, our DFT code's and VASP's mean charges of an element differed by 0.01 e in the median, and by about 0.3 e at most, in perchlorates, where our DFT code's match a calculation with all the electrons."}, "notes": ["Sites are numbered by element in the order of the structure's list, and are given only where an element's atoms differ by 0.05 e or more.", "A Bader charge is not an oxidation state: in a salt it's usually smaller, and in an alloy it also counts how the atoms share the space.", "Our own script averages the atoms' charges, and gives any maximum of the density on a bond between two like atoms of a non-metal or metalloid to those atoms.", "Electrons between the atoms, as in an electride, count as an atom's unless the density has a maximum there.", "The values leave out spin–orbit coupling.", "The remaining notes are on the crystal's structure and ground state.", "r²SCAN can give a metal moments that are too large, or that the real one lacks, and can choose the wrong order."], "structure": {"cell": {"a": 3.965, "b": 3.988, "c": 15.086}, "sites": [["Ti", "2a", 0, 0, 0], ["Ti", "4j", 0.5, 0, 0.3762], ["Pt", "2c", 0.5, 0.5, 0], ["Pt", "4j", 0.5, 0, 0.132], ["Zn", "4i", 0, 0, 0.2496]], "relaxed_in": "r²SCAN", "starting_structure": "a calculated one from the Alexandria database"}, "values": {"mean_charges_e": {"Ti": 1.38, "Pt": -1.44, "Zn": 0.1}, "charges_of_unlike_sites_e": {"Ti1": 1.31, "Ti2": 1.41}, "mean_basin_volumes_Å3": {"Ti": 10.0, "Pt": 21.2, "Zn": 12.8}}, "ground_state": {"method": "r²SCAN", "program": "our DFT code", "energy_above_hull_meV_per_atom": 57, "magnetic_order": "antiferromagnetic"}, "run_times": {"this_property": ["Our DFT code, r²SCAN single point with Bader charges (16 atoms, 400 k-points, spin-polarised): 41 s on 16 vCPUs (AMD EPYC)."]}}